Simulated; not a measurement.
{"formula": "LaScRh2Ga2", "space_group": "P-3m1", "property": "plasma frequency and Fermi velocity", "method": {"name": "r²SCAN", "program": "The DFT code and BoltzTraP2 26.3.1", "known_error": "In our tests on 28 metals, its plasma frequencies missed the measured ones by 13% in the median and were mostly too high, most of all in the magnets Fe and FeSn, at 1.7 and 2.6 times the measured."}, "notes": ["BoltzTraP2 interpolated the bands from 523 irreducible k-points. The sums over the Fermi surface are at 300 K, without spin–orbit coupling. The plasma frequency is Drude's, unscreened. All electrons are taken to have one mean free path λ, which isn't calculated. Correlations that make electrons heavier are left out."], "structure": {"cell": {"a": 4.358, "c": 7.19}, "sites": [["La", "1a", 0, 0, 0], ["Sc", "1b", 0, 0, 0.5], ["Rh", "2d", "1/3", "2/3", 0.3588], ["Ga", "2d", "1/3", "2/3", 0.718]], "relaxed_in": "r²SCAN", "starting_structure": "a calculated one from the Alexandria database"}, "values": {"plasma_frequency_eV": 3.4, "rms_fermi_velocity_1e5_m_per_s": 3.32, "resistivity_times_mean_free_path_1e-16_ohm_m2": 15.5, "lowest_plasma_frequency_eV": 2.44, "highest_plasma_frequency_eV": 3.79, "resistivity_times_mean_free_path_along_best_axis_1e-16_ohm_m2": 13.2, "resistivity_times_mean_free_path_along_worst_axis_1e-16_ohm_m2": 23.8}, "ground_state": {"method": "r²SCAN", "program": "dft", "energy_above_hull_meV_per_atom": 33, "magnetic_order": "none"}, "notes_on_the_results": {"notes": ["The plasma frequency is 3.79 eV in the ab plane and 2.44 along c, with a root mean square of 3.40. On their own k-mesh, these sums have 0.79 states per eV and atom at the Fermi level.", "The resistivity times λ is 13.2 × 10⁻¹⁶ Ω m² in the ab plane and 23.8 along c, with a harmonic mean of 15.5."]}, "run_times": {"this_property": ["r²SCAN single point with band energies, 2 runs (6 atoms, 450 k-points): 15 s (bands at 82 k-points) and 22 s (bands at 211 k-points) on 4 vCPUs (AMD EPYC).", "r²SCAN single point with band energies, 3 runs (6 atoms, 450 k-points): from 9 s (bands at 320 k-points) to 11 s (bands at 523 k-points) on 16 vCPUs, summing to 29 s.", "BoltzTraP2, band interpolation and Boltzmann transport, 3 runs (6 atoms, 4 bands): from 3 s (82 irreducible k-points) to 5 s (523 irreducible k-points) on 4 vCPUs, summing to 13 s.", "Together these used 11 vCPU-minutes."]}}